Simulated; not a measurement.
{"formula": "C26H20N2O2S4", "space_group": "P-1", "property": "band gap", "method": {"name": "HSE06, without phonons or spin–orbit coupling, but for the values that name the coupling", "program": "dft", "known_error": ""}, "notes": ["Coordinates of k are in the reciprocal axes of the conventional cell."], "structure": {"cell": {"a": 7.295, "b": 7.726, "c": 10.556, "alpha": 70.79, "beta": 77.54, "gamma": 91.35}, "sites": [["C", "2i", 0.0047, 0.4726, 0.0679], ["C", "2i", 0.0622, 0.8827, 0.2409], ["C", "2i", 0.0764, 0.3507, 0.3015], ["C", "2i", 0.0791, 0.9814, 0.9561], ["C", "2i", 0.0893, 0.0305, 0.8123], ["C", "2i", 0.1417, 0.5072, 0.8209], ["C", "2i", 0.2143, 0.847, 0.1565], ["C", "2i", 0.2104, 0.563, 0.5682], ["C", "2i", 0.2283, 0.8955, 0.0116], ["C", "2i", 0.2469, -0.0076, 0.7273], ["C", "2i", 0.3732, 0.7138, 0.5003], ["C", "2i", 0.3839, 0.8615, 0.9225], ["C", "2i", 0.3924, 0.9089, 0.7825], ["H", "2i", 0.0521, 0.847, 0.3508], ["H", "2i", 0.1157, 0.5723, 0.5001], ["H", "2i", 0.2543, 0.0318, 0.6176], ["H", "2i", 0.2597, 0.4263, 0.5937], ["H", "2i", 0.3215, 0.8496, 0.4742], ["H", "2i", 0.3297, 0.7827, 0.1975], ["H", "2i", 0.4506, 0.698, 0.4046], ["H", "2i", 0.4709, 0.7063, 0.5664], ["H", "2i", 0.4985, 0.7974, 0.9643], ["H", "2i", 0.5143, 0.88, 0.7159], ["O", "2i", 0.1399, 0.2812, 0.4016], ["N", "2i", 0.0944, 0.5744, 0.6964], ["S", "2i", 0.1932, 0.3712, 0.1296], ["S", "2i", 0.3399, 0.4154, 0.8401]], "relaxed_in": "r²SCAN+rVV10", "starting_structure": "a measured one from the Crystallography Open Database"}, "values": {"band_gap_eV": 1.34, "gap_type": "indirect", "valence_top_at": "zone-boundary point k = (0, 0.5, 0.5)", "conduction_bottom_at": "zone-boundary point k = (0.5, −0.5, 0)", "least_direct_gap_eV": 1.44, "least_direct_gap_at": "zone-boundary point k = (0.5, −0.5, 0)", "band_gap_with_spin_orbit_eV": 1.34}, "ground_state": {"method": "r²SCAN+rVV10", "program": "dft", "energy_above_hull_meV_per_atom": 166, "band_gap_eV": 0.85, "magnetic_order": "none"}, "notes_on_the_results": {"notes": ["Spin–orbit coupling doesn't change the gap in r²SCAN on this structure, and so is taken not to change HSE06's.", "The remaining notes are on the crystal's structure and ground state.", "Its volume ends 7% smaller than in the measured structure from which it began. The calculation leaves out thermal and zero-point expansion."]}, "run_times": {"this_property": ["HSE06 single point with band energies (54 atoms, 30 k-points, bands at 6 k-points): 50 s on 32 vCPUs (Intel Xeon).", "r²SCAN single point, 2 runs (54 atoms): 7 s (24 k-points) and 22 s (84 k-points) on 16 vCPUs.", "r²SCAN single point with band energies, 2 runs (54 atoms, 48 k-points): 12 s (bands at 29 k-points) and 83 s (bands at 156 k-points) on 16 vCPUs.", "r²SCAN+SOC single point with band energies (54 atoms, 36 k-points, with a search for the band edges over many further k-points): 36 s on 16 vCPUs (Intel Xeon).", "Together these used 69 vCPU-minutes.", "Of these, the runs added for a study of the band edges with spin–orbit coupling (methods run: r²SCAN, r²SCAN+SOC) used 43 vCPU-minutes.", "A calculation may also rest on runs that weren't added for it."]}}